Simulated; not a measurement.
{"formula": "TiAs2O7", "space_group": "C2/c", "property": "point defect", "of": {"defect": "Ti vacancy"}, "method": {"name": "r²SCAN supercell at one k-point, searched from several starting structures in PBEsol, corrected for its size, and set against HSE06's band edges", "program": "VASP 6.6.1, with our DFT code for the band edges and the permittivity, and pydefect 0.10.1 for the correction", "known_error": "This sort of defect wasn't checked systematically, but donors' levels deeper than 0.1 eV were 0.4 eV from measured ones on average, and anion vacancies' 0.6 eV; formation energies were 0.5 eV off for Schottky and Frenkel pairs, nearly all in halides, and a like calculation of neutral oxygen vacancies was 0.8 eV off."}, "notes": ["Charges from +4 to −4 were calculated, in a supercell of 80 atoms whose images lie 10.3 Å apart. There, at one mean-value k-point, away from Γ, VASP relaxed 72 defect structures with PBEsol, and then, with r²SCAN, the best at each charge that the defect held. A relaxation stops, often at its first step in the second functional, once it is predicted to gain under 4 meV more in the first or 8 meV in the second, and that gain is counted. One that runs out of steps may have up to 50 meV left. The size correction (after Kumagai and Oba) uses a static permittivity of 14 to 21 by axis.", "The remaining notes are on the crystal's structure and ground state.", "In a wide-gap oxide of Ti, V, Nb, Ta, Mo or W, the gap in r²SCAN is typically 0 to 15% below the measured edge of absorption, by our tests."], "caution": "Some of these results are doubtful; see the notes after them.", "structure": {"cell": {"a": 6.903, "b": 7.973, "c": 9.459, "beta": 103.96}, "sites": [["Ti", "4a", 0, 0, 0], ["As", "8f", 0.1945, 0.3664, 0.1988], ["O", "4e", 0, 0.4716, 0.25], ["O", "8f", 0.1059, 0.1817, 0.13], ["O", "8f", 0.1296, 0.1607, 0.6466], ["O", "8f", 0.2408, 0.0086, 0.9228]], "relaxed_in": "r²SCAN", "starting_structure": "a measured one from the Crystallography Open Database"}, "values": {"host_band_gap_eV": 4.58, "stable_charges": [4, 2, 0, -2, -4], "further_charges_may_be_stable": true, "transition_levels": [{"charges": "+4/+2", "above_valence_band_eV": 1.29, "below_conduction_band_eV": 3.29}, {"charges": "+2/0", "above_valence_band_eV": 1.93, "below_conduction_band_eV": 2.65}, {"charges": "0/-2", "above_valence_band_eV": 2.42, "below_conduction_band_eV": 2.17}, {"charges": "-2/-4", "above_valence_band_eV": 2.74, "below_conduction_band_eV": 1.84}], "formation_energy_with_fermi_level_at_valence_band_top_eV": {"+4": 0.88, "+2": 3.46, "+1": 5.44, "0": 7.32, "-1": 10.32, "-2": 12.15, "-4": 17.63}, "formation_energy_with_fermi_level_in_mid_gap_eV": 7.32, "growth_for_these_energies": {"favours_the_defect": "most", "chemical_potentials_from_elements_at_0_K_eV": {"Ti": -8.18}, "in_equilibrium_with": ["O₂ gas at 1000 K and 1 bar", "solid AsO₂ from the Materials Project"]}, "opposite_growth": {"chemical_potentials_from_elements_at_0_K_eV": {"Ti": -7.37}, "in_equilibrium_with": ["solid TiO₂ from the Materials Project", "solid As₂O₃ from the Materials Project"], "adds_to_formation_energy_eV": 0.81}, "unpaired_electrons": {"+4": 0, "+2": 0, "0": 0, "-2": 2, "-4": 0}}, "ground_state": {"method": "r²SCAN", "program": "our DFT code", "energy_above_hull_meV_per_atom": 0, "magnetic_order": "none"}, "notes_on_the_results": {"notes": ["Aligned by the mean electrostatic potential, HSE06's valence-band top lies 0.79 eV below r²SCAN's, and its conduction-band bottom 0.54 eV above r²SCAN's, whose gap is 3.26 eV with the supercell's settings. Unless it is said below, a deep level stays put while those edges move, so its depth changes by that edge's shift.", "The level (+4/+2) takes more than one electron at once (negative U), and there the charge +3 lies 1.12 eV higher. The level (+2/0) takes more than one electron at once, but there the charge +1 lies 0.06 eV higher, so near that a negative U isn't shown. The level (0/−2) takes more than one electron at once (negative U), and there the charge −1 lies 0.59 eV higher. The level (−2/−4) takes more than one electron at once (negative U), and there the charge −3 lies 0.11 eV higher with its hole self-trapped (and its self-interaction taken out).", "At a charge of −4, its 6 nearest O (at first 1.93 to 1.97 Å away) move by up to 0.2 Å outwards. At a charge of −2, with two unpaired electrons and 95% of the atoms' spin on two O, one O atom nearby moves 1.6 Å, and then has 1 O at 1.22 Å. At a charge of 0, one O atom nearby moves 1.6 Å, and then has 2 O at 1.39 to 1.53 Å. At a charge of +2, one O atom nearby moves 1.6 Å, and then has 2 O at 1.42 to 1.50 Å, while one other O atom moves 0.9 Å, and 5 atoms have between them formed 3 O–O bonds of 1.42 to 1.50 Å. At a charge of +4, one O atom nearby moves 2.5 Å, into the empty site, and then has 1 O at 1.47 Å and 1 As at 1.77 Å, while one other O atom moves 1.3 Å, and 6 atoms have between them formed 4 O–O bonds of 1.38 to 1.49 Å.", "At a charge of +2 the defect can capture an electron from the conduction-band bottom, which frees 2.59 eV. Its luminescence isn't settled, since with the atoms held the charge of +1 didn't stay on the defect, so these numbers are only for information. The atoms then move, by 4.0 amu^½ Å in mass-weighted distance, and give 2.14 eV to phonons, so the emission peaks at 0.45 eV. Of that relaxation, 0.25 eV is the correction for the cell's size, mostly for the ions' polarisation beyond it. The motion and its forces are only those within the cell. By the forces that set off that motion, the phonons' mean energy is 17 meV, and so the Huang–Rhys factor is 125. That makes the band 0.45 eV wide at half its height in the cold, and 0.80 eV at 300 K. The two states' parabolas cross 0.02 eV up, which is the classical barrier to capture without light. Any error in HSE06's gap passes into these energies. This capture is at the level (+2/+1), 1.99 eV above the valence-band top and 2.59 eV below the conduction-band bottom. That isn't among the levels above, since the state at a charge of +1 misses being stable by 0.06 eV where it comes nearest. In that state, with one unpaired electron and 91% of the atoms' spin on two O, one O atom nearby moves 1.6 Å, and then has 2 O at 1.42 to 1.50 Å.", "At a charge of +4 at least one starting structure didn't settle, or rearranged the whole cell, and is left out. At a charge of −2 or above, the vacancy's holes can bond the anions around it in many ways. So further starting structures brought those anions together, or moved one towards the empty site. The most promising new structures, if any, were also relaxed in r²SCAN, and count where it finds them clearly lower. A still lower one isn't ruled out.", "With the Fermi level at the valence-band top, the formation energy is 3.29 eV at a charge of +3 and 15.00 eV at −3. By these runs those charges are never stable.", "O₂ is taken as no richer than at 1000 K and 1 bar, and all else is at 0 K. With the Fermi level less than 0.17 eV below the conduction-band bottom its energy is below zero, so it would form until it had pushed the Fermi level back.", "The size correction reaches 2.4 eV, so the energy at a charge of −4 is less sure. Each charge's spin was chosen at a k-point that splits degenerate levels, and in PBEsol unless another came close there, so a higher one may be the true one. Only the nearest neighbours are listed, so longer bonds may be left out. In such a compound of Ti, HSE06's gap may be too wide as well as too narrow, and the levels' depths err with it. The edges' error also passes into the formation energies of charged states, and of those with a shallow or localised carrier.", "Another form of this crystal is 5 meV per atom lower, so this one may be unstable to a distortion that this supercell can't hold."]}, "run_times": {"this_property": ["Our DFT code, r²SCAN single point (20 atoms, 45 k-points): 10 s on 4 vCPUs (AMD EPYC).", "Our DFT code, HSE06 single point with band energies (20 atoms, 30 k-points, bands at 3 k-points): 74 s on 16 vCPUs (AMD EPYC).", "Our DFT code, r²SCAN single point with band energies (20 atoms, 75 k-points, bands at 4 k-points): 29 s on 4 vCPUs (AMD EPYC).", "Our DFT code, r²SCAN DFPT Γ-point phonons, permittivity and Born charges with their ground state (20 atoms, 45 k-points, further k-points of its own for the field's response): 58 s on 16 vCPUs (AMD EPYC).", "pydefect, finite-size charge corrections, 86 runs: 2 to 7 s each on 4 vCPUs, summing to 3.6 min.", "Its runs, timed or not, include those on the perfect crystal, and any on an element, but not those behind its hull of competing phases."]}}